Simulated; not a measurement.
{"formula": "Ca3GeO", "space_group": "Pm-3m", "property": "point defect", "of": {"defect": "N on O's site"}, "method": {"name": "r²SCAN supercell at one k-point, searched from several starting structures in PBEsol, corrected for its size, and set against HSE06's band edges", "program": "VASP 6.6.1, with our DFT code for the band edges and the permittivity, and pydefect 0.10.1 for the correction", "known_error": "Twenty-four acceptors' levels were 0.26 eV from measured ones on average, and mostly too deep; formation energies were 0.5 eV off for Schottky and Frenkel pairs, nearly all in halides, and a like calculation of neutral oxygen vacancies was 0.8 eV off."}, "notes": ["Only the nearest neighbours are listed, so longer bonds may be left out.", "The remaining notes are on the crystal's structure and ground state.", "A measured crystal that otherwise matches it is reported with a distortion to a lower symmetry, which the calculated one lacks."], "caution": "Some of these results are doubtful; see the notes after them.", "structure": {"cell": {"a": 4.705}, "sites": [["Ca", "3c", 0, 0.5, 0.5], ["Ge", "1a", 0, 0, 0], ["O", "1b", 0.5, 0.5, 0.5]], "relaxed_in": "r²SCAN", "starting_structure": "a calculated one from the Materials Project"}, "values": {"stable_charges": null, "transition_levels": null, "formation_energy_with_fermi_level_at_valence_band_top_eV": null, "formation_energy_with_fermi_level_in_mid_gap_eV": null}, "ground_state": {"method": "r²SCAN", "program": "our DFT code", "energy_above_hull_meV_per_atom": 0, "magnetic_order": "none"}, "notes_on_the_results": {"notes": ["Charges from +1 to −1 were calculated, in a supercell of 50 atoms whose images lie 10.5 Å apart. There, at one mean-value k-point, away from Γ, VASP relaxed six defect structures with PBEsol, and then, with r²SCAN, the best at each charge that the defect held. A relaxation stops, often at its first step in the second functional, once it is predicted to gain under 4 meV more in the first or 8 meV in the second, and that gain is counted. One that runs out of steps may have up to 50 meV left. The size correction (after Kumagai and Oba) uses a static permittivity of 31, from our DFT code's perturbation theory with r²SCAN. That functional gives this crystal a direct gap of only 0.24 eV, so the permittivity is a rough one, from a coarse k-mesh that avoids the points of high symmetry.", "The band edges are HSE06's, by our DFT code, 0.5 eV apart. Aligned by the mean electrostatic potential, HSE06's valence-band top lies 0.14 eV below r²SCAN's, and its conduction-band bottom 0.12 eV above r²SCAN's, whose gap is 0.23 eV with the supercell's settings. Unless it is said below, a deep level stays put while those edges move, so its depth changes by that edge's shift.", "The defect's levels aren't settled, since at a charge of +1 the whole cell rearranged.", "The study goes on without counting those runs of the defect, so none of the numbers below is settled. That leaves no calculated state at a charge of +1, though one there may be stable. It may lie far lower, so any formation energy below may be far too high, and any charge beyond those that were calculated is a guess. As the Fermi level rises through the gap, the defect's charge goes from 0 to −1. (0/−1) is shallow: no deeper state of its hole was found, and a hydrogen-like model with a calculated band mass of 0.2 free-electron masses binds it by under 0.01 eV.", "At a charge of −1, it has 6 Ca at 2.32 Å, where O had 6 Ca at 2.35 Å.", "Formation energy, not settled: −0.77 eV with the Fermi level in mid-gap (−0.53 eV at the valence-band top and −1.01 eV at the conduction-band bottom), under the conditions of growth that favour the defect most, with chemical potentials, counted from the elements at 0 K, of −1.86 eV for N and −6.02 eV for O, in equilibrium with solid Ca₆Ge₂ON from Alexandria. Where the energy is below zero, the defect would form until it had moved the Fermi level.", "At a charge of +1 at least one starting structure didn't settle, or rearranged the whole cell, and is left out.", "These further numbers aren't settled. A state at a charge of +1 isn't counted, since the whole cell rearranged. If it is counted, then by r²SCAN's own states, at +1 and −1, the uncounted state at a charge of +1 misses being stable by 7.93 eV. A carrier in a wide orbital is counted from its band edge there, and moves with it from r²SCAN to HSE06. The energy of so spread a hole depends on the cell. At its one k-point, the perfect crystal's highest filled level lies 0.63 eV below the valence-band top.", "Another form of this crystal is 2 meV per atom lower, so this one may be unstable to a distortion that this supercell can't hold.", "The remaining notes are on the crystal's structure and ground state.", "In r²SCAN, a gap as narrow as this crystal's is often half the real one, or less."]}, "run_times": {"this_property": ["Our DFT code, r²SCAN single point (5 atoms, 5×5×5 k-mesh): 4 s on 4 vCPUs (AMD EPYC).", "Our DFT code, HSE06 single point (5 atoms, 128 k-points): 9 s on 16 vCPUs (AMD EPYC).", "Our DFT code, HSE06 single point with band energies (5 atoms, 128 k-points, bands at 2 k-points): 20 s on 16 vCPUs (AMD EPYC).", "Our DFT code, r²SCAN single point with band energies (5 atoms, 256 k-points, bands at 4 k-points): 6 s on 4 vCPUs (AMD EPYC).", "Our DFT code, r²SCAN DFPT permittivity and Born charges with their ground state (5 atoms, 5×5×5 k-mesh): 36 s on 4 vCPUs (AMD EPYC).", "Our DFT code, r²SCAN DFPT Γ-point phonons with their ground state (5 atoms, 5×5×5 k-mesh): 2.2 min on 4 vCPUs (AMD EPYC).", "pydefect, finite-size charge corrections, 6 runs: 2 s each on 4 vCPUs (AMD EPYC), summing to 12 s.", "Its runs, timed or not, include those on the perfect crystal, and any on an element, but not those behind its hull of competing phases."]}}